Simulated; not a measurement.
{"title": "A matched pair for the selective deposition of Al₂O₃: AlMe₃, with no inhibitor, on Ru(0001) and on Al₂O₃", "precursor": "AlMe₃ [trimethylaluminium]", "series": ["Selective deposition: each precursor, with no inhibitor, on two surfaces. The first is bare Ru(0001), and the second is amorphous Al₂O₃ with 7.2 OH per nm²"], "method": "Plane-wave PAW DFT, on periodic slabs. Learned potentials quenched any glass and proposed the poses and paths, and r²SCAN+rVV10 refined the lowest, so it gives the structures, bond lengths and charges. The other functionals' energies are single points on those structures, with hybrids only where the slab has a gap. A lower pose or path may exist, and only a few sorts of first reaction were searched.", "known_errors": "Such calculations failed our test of whether they predict a measured selectivity. A kinetic rule, which we fixed beforehand, turned their energies into a call of growth on one surface, on the other, or with no selectivity. It was right for 22 of 50 published cases (44%), where always saying “no selectivity” is right for 25. Of the 25 selective cases it got 6 and had 3 backwards, and it called 9 of the other 25 selective. Where all the functionals agreed it was right for 19 of 38. On 24 further cases it got 11, as does that same guess. This tests the slabs, the energies and that rule together, and says nothing of any one energy's accuracy. The simpler comparisons of rates that are given here weren't tested themselves, and neither they nor the methods' agreement should be read as a forecast of whether or where a film grows. Each surface is one small, ideal patch, which is taken to stay as it is. A rate is that of the most reactive site that was found, however scarce, so a face with few such sites can seem as reactive as one with many. Steps, grain boundaries, dirt, later reactions, the precursor's decomposition in the gas and the growth of nuclei are left out, so a ratio of first steps' rates isn't a film's selectivity. This method's transition states missed our check against measurements: r²SCAN+rVV10 put 18 of 19, mostly of small molecules on silicon and metals, lower against the gas than experiments do, and was off by 0.38 eV on average (76% of their mean size, or 3.7 decades in a rate at 250 °C), and rev-vdW-DF2 by 0.30 eV (59%). A second check judged r²SCAN+rVV10's mean errors by pass marks that we fixed beforehand. Its measurements are mostly of small molecules, and its desorptions mostly of weakly bound ones, near 200 K. The 55 free-energy barriers to desorption from metals were 22% off, mostly too high, which passes, but is no better than guessing one value for all (rev-vdW-DF2 was 30% off, mostly too low, and misses). Without Au and Ag r²SCAN+rVV10's error is 32%, which would miss. The 31 on bare oxides and graphite were 18% off, which passes (rev-vdW-DF2 was 29% off, and misses). The 20 prefactors of desorption were 1.5 decades off, mostly too high, which only just passes, but is no better than guessing one value for all. The 16 free-energy barriers to a first reaction on metals were 26% off, mostly too low, which misses (rev-vdW-DF2 was 26% off, mostly too low, and misses). The 14 free-energy barriers to a layer's decomposition on metals were 51% off, mostly too high, which misses, and is no better than guessing one value for all (rev-vdW-DF2 was 50% off, and misses). The worst was four times too high, in a perfect layer that left its fragments no free site, and 3 more layers gave no value. The 10 chances that a precursor reacts at a collision were 4.2 decades off, too high in 8, which misses, and is no better than guessing one value for all (rev-vdW-DF2 was 4.0 decades off, too high in 8, and misses). About half of those references are our estimates from the dose that saturates a face, whereas the calculation is for its best site. The 12 chances that H₂ or CH₄ reacts at a collision with a metal were 1.6 decades off, too high in 12, which passes (rev-vdW-DF2 was 1.0 decades off, too high in 10, and passes). The 43 full layers' densities were 27% off, which misses. On metals the outcome was right for 42 of 43 molecules that react on heating, and 18 of 27 that leave whole, which misses. Another 5 of its slowest cases hadn't ended. No rate was checked for a precursor of Mo, Ru or Hf, on a native oxide, or for any precursor on a layer. The Al₂O₃ slab isn't in its lowest form. The values here count from the slab as it was prepared, unless they say otherwise.", "definitions": "Energies are electronic ones, in eV, with no zero-point term. A binding energy, a top and a reaction energy count from the surface and the molecule apart, and are negative where they lie lower. A reaction's top is its highest saddle, or what stands in for one, and its products may lie higher still. Its barrier is that top above the whole molecule's bound state, as it's given. No barrier was searched between that state and the gas or a path's start, so the desorption barrier is taken as the binding's size. A reaction's values are those of the site where its path was followed, and its product may lie lower at another. A table of the fastest reaction's rates takes each method's own fastest at each temperature. A star marks what is bound to the surface, and ·H a molecule or ligand that has taken up a hydrogen.", "rates": {"about": "Rates are by transition-state theory, from each named method's energies on r²SCAN+rVV10's structures, with a value for each temperature. The spread is the range of the methods' logarithms. rev-vdW-DF2 and optB88-vdW are close kin, so their agreement shows little. Gases are ideal, with their translation, rigid rotation, symmetry number and spin. Calculated vibrations are r²SCAN+rVV10's harmonic ones, of the whole molecule and of the surface's light atoms that it engages. A small imaginary one counts as real, and any under 50 cm⁻¹ is raised to that. Estimated vibrations come from a rule of ours, which turns a gas's rigid motions into soft vibrations and is fitted to calculated ones, so their prefactors are only typical ones. On 919 calculated states, most of them outside that fit, it misses the free energy's thermal part by 12% on average (about 13-fold in a rate at 280 °C), and by far more with bulky ligands, so it's shifted to match a like calculated state where there is one. Every site is taken to cover 0.2 nm², to match the calculated one, to ignore its neighbours and to trap each molecule that strikes it while it's empty. Desorption follows from that by detailed balance. “At once” marks a constant over kT/h, about 10¹³ s⁻¹, where this theory fails and no spread is given. A reaction's rate is how fast an unreacted site is converted for good, if that were its only reaction. A product can fall back until its by-product leaves, or until a further step uses it up, which is assumed to take a second. Only the time that a site spends unreacted is counted, so a rate can exceed that step's. A reaction with no barrier, whose product lies below the bound molecule, is taken straight from the gas, with no wait as that molecule, so its rate is an upper limit. An H atom that splits off an arriving molecule on a metal is assumed not to return. The rate includes the wait for a molecule, so it can't exceed the collisions, and methods that all reach that limit may still differ on the barrier. Tunnelling, other conformers and a weakly bound molecule's free gliding are left out, so the spread isn't the whole error. These are single steps on an ideal face, and not rates of growth.", "celsius": [150, 250, 350], "pressures_Pa": {"precursor": 10}}, "surfaces": {"Ru(0001)": {"is": "bare Ru(0001)", "work_function_eV": {"r²SCAN+rVV10": 5.15}}, "Al₂O₃": {"is": "amorphous Al₂O₃ with 7.2 OH per nm²", "note": "This is one patch of 1.1 nm² of one glass, whose sites differ from each other and from other patches'.", "slab's_band_edges_from_the_vacuum_eV": {"r²SCAN+rVV10": {"highest_filled": -6.72, "lowest_empty": -2.14}, "HSE06-D3(BJ)": {"highest_filled": -7.6, "lowest_empty": -1.92}}}}, "precursor_on_the_clean_surfaces": {"Ru(0001)": {"cell": "1.01 nm², 64 atoms before the gas, 3×3 k-points and 510 eV", "whole_molecule": {"held_by": "3 bonds between its Al and the face's Ru and 3 bonds between its C and the face's Ru", "shortest_distances_Å": {"its Al to the face's Ru": 2.47, "its C to the face's Ru": 2.33}, "its_most_stretched_bond": "Al–C, by 8%", "bader_charge_of_the_bound_molecule_e": 0.41, "binding_energy_eV": {"r²SCAN+rVV10": -2.29, "rev-vdW-DF2": -1.81, "optB88-vdW": -1.68, "spread": "0.61 eV (27%)"}, "vibrations": "calculated", "desorption": {"log10_prefactor_per_second_at_250_C": 19.2, "log10_rate_constant_per_second": {"r²SCAN+rVV10": [-7.6, -2.5, 1.0], "rev-vdW-DF2": [-1.8, 2.2, 4.9], "optB88-vdW": [-0.3, 3.5, 6.0], "spread": [7.3, 6.0, 5.0]}}}, "fastest_reaction_by_r²SCAN+rVV10_at_250_C": {"equation": "AlMe₃ → AlCH₃* + CH₃* + CH₃*, in which further bonds part too", "doubts": ["Some of these results are doubtful; see the notes after them."], "sort": "scission of its Al–Me bond", "bader_charge_of_the_gas's_atoms_at_its_end_e": 0.51, "reaction_energy_eV": {"r²SCAN+rVV10": -3.35, "rev-vdW-DF2": -2.96, "optB88-vdW": -2.66, "spread": "0.69 eV (21%)"}, "vibrations": "calculated", "notes_on_the_results": {"doubts": ["No barrier was found on the path to its product, so its rate is an upper limit.", "Bonds other than its own changed too, and the energies include that.", "Its reaction energy is that of a lower form of the product, to which no way was calculated."]}}, "log10_rate_of_the_fastest_reaction_per_site_per_second": {"r²SCAN+rVV10": [4.5, 4.4, 4.4], "rev-vdW-DF2": [4.5, 4.4, 4.4], "optB88-vdW": [4.5, 4.4, 4.4], "spread": [0.0, 0.0, 0.0]}, "other_reactions": [{"equation": "AlMe₃ → C₃H₈Al* + H*, by C–H scission", "doubts": ["Some of these results are doubtful; see the notes after them."], "r²SCAN+rVV10": {"top_eV": -1.72}, "notes_on_the_results": {"doubts": ["Another proposed path, which might be lower, came to nothing in DFT."]}}]}, "Al₂O₃": {"cell": "1.11 nm², 111 atoms before the gas, 1×1 k-points and 540 eV", "doubts": ["Some of these results are doubtful; see the notes after them."], "whole_molecule": {"held_by": "1 bond between its Al and the face's O", "shortest_distances_Å": {"its Al to the face's O": 1.9}, "bader_charge_of_the_bound_molecule_e": 0.04, "binding_energy_eV": {"r²SCAN+rVV10": -1.9, "rev-vdW-DF2": -1.61, "optB88-vdW": -1.78, "HSE06-D3(BJ)": -1.93, "ωB97M-V": -1.89, "spread": "0.32 eV (17%)"}, "vibrations": "calculated", "desorption": {"log10_prefactor_per_second_at_250_C": 18.7, "log10_rate_constant_per_second": {"r²SCAN+rVV10": [-2.3, 1.7, 4.4], "rev-vdW-DF2": [1.2, 4.5, 6.8], "optB88-vdW": [-0.9, 2.9, 5.4], "HSE06-D3(BJ)": [-2.7, 1.4, 4.2], "ωB97M-V": [-2.2, 1.8, 4.5], "spread": [3.9, 3.1, 2.6]}}}, "fastest_reaction_by_r²SCAN+rVV10_at_250_C": {"equation": "O–H* + AlMe₃ → O–AlMe₂* + CH₄", "doubts": ["Some of these results are doubtful; see the notes after them."], "sort": "exchange of its Me with the face's O–H", "lengths_at_its_top_Å": {"O–H, parting": 1.27, "Al–C, parting": 2.11, "H–C, forming": 1.4, "Al–O, forming": 3.12}, "barrier_eV": {"r²SCAN+rVV10": 0.37, "rev-vdW-DF2": 0.29, "optB88-vdW": 0.31, "HSE06-D3(BJ)": 0.49, "ωB97M-V": 0.56, "spread": "0.27 eV (73%)"}, "top_eV": {"r²SCAN+rVV10": -1.53, "rev-vdW-DF2": -1.31, "optB88-vdW": -1.48, "HSE06-D3(BJ)": -1.45, "ωB97M-V": -1.33, "spread": "0.22 eV (14%)"}, "reaction_energy_with_the_by_product_in_the_gas_eV": {"r²SCAN+rVV10": -3.37, "rev-vdW-DF2": -3.1, "optB88-vdW": -3.31, "HSE06-D3(BJ)": -3.34, "ωB97M-V": -3.35, "spread": "0.27 eV (8%)"}, "desorption_barrier_of_the_by_product_eV": {"r²SCAN+rVV10": 0.2, "rev-vdW-DF2": 0.19, "optB88-vdW": 0.27, "HSE06-D3(BJ)": 0.23, "ωB97M-V": 0.22, "spread": "0.08 eV (40%)"}, "vibrations": "calculated", "log10_prefactor_per_second_at_250_C": 12.8, "notes_on_the_results": {"doubts": ["Another proposed path, which might be lower, came to nothing in DFT."]}}, "log10_rate_of_the_fastest_reaction_per_site_per_second": {"r²SCAN+rVV10": [4.5, 4.4, 4.4], "rev-vdW-DF2": [4.5, 4.4, 4.4], "optB88-vdW": [4.5, 4.4, 4.4], "HSE06-D3(BJ)": [4.5, 4.4, 4.4], "ωB97M-V": [4.5, 4.4, 4.4], "spread": [0.0, 0.0, 0.0]}, "other_reactions": [{"equation": "AlMe₃ → AlMe₂* + Me*", "doubts": ["Some of these results are doubtful; see the notes after them."], "r²SCAN+rVV10": {"top_eV": -1.3, "reaction_energy_eV": -1.95}, "notes_on_the_results": {"doubts": ["At 250 °C its product mostly falls back.", "Its reaction energy is that of a lower form of the product, to which no way was calculated."]}}], "notes_on_the_results": {"doubts": ["One of the face's protons moved to, or well towards, another atom under the bound molecule. The binding includes that, and no barrier to it was searched for."]}}}, "comparison": {"about": "These are calculated steps on ideal slabs, and no forecast of whether or where a film grows, even where the methods agree. A rule that we built on such steps called 22 of 50 published cases of selective deposition rightly (44%), where always saying “no selectivity” gets 25. What follows comes from the same states as the rates above. The precursor's uptake is how often an empty site gains it for at least a second. Where the bound molecule stays that long, every collision is assumed to count, less any that a calculated saddle before that state turns back. Otherwise it's the collisions times the chance of its likeliest reaction that leaves its central atom there. It has a range where a product can fall back or carry that atom off, or where the whole molecule, if it ignored its neighbours, would fill most sites but leaves within a second, as the further step that uses that state up takes a second or no time. Where r²SCAN+rVV10 has a by-product leave within that second, its calculated exit is the further step, and gives no range.", "log10_of_the_precursor's_uptake_on_Ru(0001)_over_that_on_Al₂O₃": {"r²SCAN+rVV10": [0.0, 0.0, 0.0], "rev-vdW-DF2": [0.0, 0.0, 0.0], "optB88-vdW": [0.0, 0.0, 0.0], "spread": [0.0, 0.0, 0.0]}, "at_250_C": "By r²SCAN+rVV10, on Ru(0001) the precursor binds by 2.3 eV and stays, and is assumed to be taken up at every collision, which is an upper limit, as any barrier on its way in is left out. On Al₂O₃ the precursor is taken up by reacting (O–H* + AlMe₃ → O–AlMe₂* + CH₄), at about 10^4 s⁻¹. Its calculated uptake is within tenfold on the two by all 3 methods. It's over 1 s⁻¹ on both by all 3 methods."}, "run_times": {"about": "Measured hours of all the calculations that this pair draws on, most of which other records share. A card is a GPU.", "programs": ["dft", "dft", "PET-MAD-S 1.6.0", "simple-dftd3 1.7"], "r²SCAN+rVV10": {"core_hours": 226.21}, "rev-vdW-DF2": {"core_hours": 22.99}, "optB88-vdW": {"core_hours": 28.87}, "HSE06-D3(BJ)": {"core_hours": 0.08, "card_hours": 0.04}, "ωB97M-V": {"core_hours": 0.19, "card_hours": 0.07}, "searches, and other runs": {"core_hours": 108.39, "card_hours": 0.06}}}